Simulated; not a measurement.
{"formula": "Cu2InAlTe4", "space_group": "I-4", "property": "point defect", "of": {"defect": "Mg on Cu's site", "site": ["Cu", "2c", 0, 0.5, 0.25]}, "method": {"name": "r²SCAN+rVV10 supercell at one k-point, searched from several starting structures in PBEsol, corrected for its size, and set against HSE06's band edges", "program": "VASP 6.6.1, with our DFT code for the band edges and the permittivity, and pydefect 0.10.1 for the correction", "known_error": "Twenty donors' levels were 0.15 eV from measured ones on average, but the seven deeper than 0.1 eV were 0.4 off and the worst 1.4; formation energies were 0.5 eV off for Schottky and Frenkel pairs, nearly all in halides, and a like calculation of neutral oxygen vacancies was 0.8 eV off."}, "notes": ["Only the nearest neighbours are listed, so longer bonds may be left out.", "The remaining notes are on the crystal's structure and ground state.", "r²SCAN+rVV10 puts Cu's and Ag's filled d levels too high, so such a compound's gap is typically 0.6 to 1.1 eV too narrow, and can close.", "With spin–orbit coupling a gap in r²SCAN+rVV10 is usually too narrow, so it needn't be nearer the real one than the gap without."], "caution": "Some of these results are doubtful; see the notes after them.", "structure": {"cell": {"a": 6.106, "c": 12.182}, "sites": [["Cu", "2a", 0, 0, 0], ["Cu", "2c", 0, 0.5, 0.25], ["In", "2b", 0, 0, 0.5], ["Al", "2d", 0, 0.5, 0.75], ["Te", "8g", 0.2286, 0.2372, 0.1303]], "relaxed_in": "r²SCAN+rVV10", "starting_structure": "a calculated one, made by putting other elements into a structure from the Materials Project or the Crystallography Open Database and relaxing it with the learned potential PET-OMat"}, "values": {"stable_charges": null, "transition_levels": null, "formation_energy_with_fermi_level_at_valence_band_top_eV": null, "formation_energy_with_fermi_level_in_mid_gap_eV": null}, "ground_state": {"method": "r²SCAN+rVV10", "program": "our DFT code", "energy_above_hull_meV_per_atom": 2, "magnetic_order": "none"}, "notes_on_the_results": {"notes": ["Charges from +1 to −1 were calculated, in a supercell of 48 atoms whose images lie 11.4 Å apart. There, at one mean-value k-point, away from Γ, VASP relaxed ten defect structures with PBEsol, and then, with r²SCAN+rVV10, the best at each charge that the defect held. A relaxation stops, often at its first step in the second functional, once it is predicted to gain under 4 meV more in the first or 8 meV in the second, and that gain is counted. One that runs out of steps may have up to 50 meV left. The size correction (after Kumagai and Oba) uses a static permittivity of 11.6 to 11.9 by axis. Of two sites it is on the one that is lowest at a charge of +1, by 0.05 eV in PBEsol. Its other charges were started only there, and on another site its levels may differ.", "The band edges are HSE06's, by our DFT code, 1.5 eV apart. Aligned by the mean electrostatic potential, HSE06's valence-band top lies 0.43 eV below r²SCAN+rVV10's, and its conduction-band bottom 0.13 eV above r²SCAN+rVV10's, whose gap is 0.99 eV with the supercell's settings. These values leave out spin–orbit coupling, which narrows the ground state's gap by 0.18 eV. Unless it is said below, a deep level stays put while those edges move, so its depth changes by that edge's shift.", "The defect's levels aren't settled, since at a charge of −1 the whole cell rearranged. Started from the same rearrangement, the perfect supercell gains nothing that matters in PBEsol, so the rearrangement is the defect's own, and reaches too far for this cell.", "The study goes on without counting those runs of the defect, so none of the numbers below is settled. As the Fermi level rises through the gap, the defect's charge goes from +1 to 0. (+1/0) is shallow: no deeper state of its electron was found, and a hydrogen-like model with a calculated band mass of 0.14 free-electron masses binds it by roughly 0.014 eV.", "At a charge of +1, it has 4 Te at 2.75 Å, where Cu had 4 Te at 2.58 Å.", "Formation energy, not settled: 0.65 eV with the Fermi level in mid-gap (−0.13 eV at the valence-band top and 1.41 eV at the conduction-band bottom), under the conditions of growth that favour the defect most, with chemical potentials, counted from the elements at 0 K, of −1.65 eV for Mg and −0.01 eV for Cu, in equilibrium with solid CuInTe₂ from the Materials Project, solid Cu₁₀Al₃ (structure by analogy), solid MgTe from the Materials Project and solid MgAl₂Te₄ (structure by analogy). Where the energy is below zero, the defect would form until it had moved the Fermi level. These energies put the crystal 2 meV per atom above its competing phases of other formulas, which is within the functional's error, so it is taken as level with them, which narrows the chemical potentials' range or fixes them.", "At a charge of −1 at least one starting structure didn't settle, or rearranged the whole cell, and is left out.", "These further numbers aren't settled. Another state at a charge of −1 isn't counted, since the whole cell rearranged. If it is counted, then by r²SCAN+rVV10's own states, at +1, 0 and −1, (+1/−1) lies 0.09 eV below the conduction-band bottom."]}, "run_times": {"this_property": ["Our DFT code, r²SCAN single point, 2 runs (8 atoms): 8 s (4×4×4 k-mesh) and 15 s (200 k-points) on 4 vCPUs (AMD EPYC).", "Our DFT code, r²SCAN single point with band energies, 3 runs (8 atoms): from 12 s (4×4×4 k-mesh, bands at 23 k-points) to 22 s (4×4×4 k-mesh, bands at 62 k-points) on 4 vCPUs (AMD EPYC), summing to 46 s.", "Our DFT code, HSE06 single point with band energies (8 atoms, 75 k-points, bands at 2 k-points): 67 s on 16 vCPUs (AMD EPYC).", "Our DFT code, r²SCAN DFPT Γ-point phonons, permittivity and Born charges with their ground state (8 atoms, 5×5×5 k-mesh, 7×7×7 k-mesh for the density and further k-points of its own for the field's response): 89 s on 16 vCPUs (AMD EPYC).", "pydefect, finite-size charge corrections, 12 runs: 2 to 3 s each on 4 vCPUs (Intel Xeon), summing to 25 s.", "Its runs, timed or not, include those on the perfect crystal, and any on an element, but not those behind its hull of competing phases."]}}